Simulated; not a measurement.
{"formula": "CsYbF3", "space_group": "Pm-3m", "property": "Bader charges", "method": {"name": "r²SCAN, with Bader's analysis of the density", "program": "our DFT code", "known_error": "In our tests on over 100 crystals, our DFT code's and VASP's mean charges of an element differed by 0.01 e in the median, and by about 0.3 e at most, in perchlorates, where our DFT code's match a calculation with all the electrons."}, "notes": ["A Bader charge is not an oxidation state: in a salt it's usually smaller, and in an alloy it also counts how the atoms share the space.", "Our own script averages the atoms' charges, and gives any maximum of the density on a bond between two like atoms of a non-metal or metalloid to those atoms.", "Electrons between the atoms, as in an electride, count as an atom's unless the density has a maximum there.", "The values leave out spin–orbit coupling.", "The remaining notes are on the crystal's structure and ground state.", "r²SCAN binds trivalent Yb too weakly, by about 0.6 eV for each Yb atom beyond its usual error, and divalent YbCl₂ by 0.4, in our tests against measurement."], "caution": "The crystal's structure or ground state is in some doubt; see the notes after the results.", "structure": {"cell": {"a": 4.591}, "sites": [["Cs", "1a", 0, 0, 0], ["Yb", "1b", 0.5, 0.5, 0.5], ["F", "3c", 0, 0.5, 0.5]], "relaxed_in": "r²SCAN", "starting_structure": "a calculated one from the Materials Project"}, "values": {"mean_charges_e": {"Cs": 0.88, "Yb": 1.7, "F": -0.86}, "mean_basin_volumes_Å3": {"Cs": 33.8, "Yb": 14.8, "F": 16.1}}, "ground_state": {"method": "r²SCAN", "program": "our DFT code", "energy_above_hull_meV_per_atom": 4, "magnetic_order": "none"}, "notes_on_the_results": {"notes": ["The remaining notes are on the crystal's structure and ground state.", "r²SCAN puts ytterbium's filled 4f states too high, which often closes a gap. In that functional the crystal's electrons nearly fill whole bands, so the real one may well be a semiconductor.", "Spin–orbit coupling takes the ground state's density of states at the Fermi level from 0.28 to 0.00 per eV per atom."]}, "run_times": {"this_property": ["Our DFT code, r²SCAN single point with Bader charges (5 atoms, 11×11×11 k-mesh): 6 s on 4 vCPUs (AMD EPYC)."]}}